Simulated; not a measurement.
{"formula": "SmScHgTl", "space_group": "F-43m", "property": "vacancy", "of": {"defect": "Tl vacancy", "charge": 0}, "method": {"name": "r²SCAN supercell, relaxed in a fixed cell", "program": "our DFT code", "known_error": "In 25 pure metals the vacancy's energy was 0.3 eV from the measured one on average and up to 1.1 eV off; no alloy or metallic compound was checked, and of magnetic compounds only two oxides, whose O vacancies were 0.3 and 0.9 eV too high."}, "notes": ["It is in a ferromagnetic supercell of 48 atoms that repeats every 10.4 Å.", "The 4f electrons of Sm are held in the core, so their moments are left out, and their number can't change beside a vacancy.", "In the compound the chemical potential of Tl is at most its element's, and wherever it is lower, the vacancy costs less by as much.", "The values leave out spin–orbit coupling.", "The remaining notes are on the crystal's structure and ground state.", "Sm is calculated as trivalent, with its 4f electrons held in the core, so their moment and levels are left out. Its PAW file is pslibrary's, regenerated with an added f projector that was set by agreement with VASP.", "The ground state's values with spin–orbit coupling are our DFT code's without it, plus the changes that VASP finds in r²SCAN, since our DFT code can't add it with our PAW files that hold 4f electrons in the core.", "r²SCAN can give a metal moments that are too large, or that the real one lacks, and can choose the wrong order."], "structure": {"cell": {"a": 7.364}, "sites": [["Sm", "4a", 0, 0, 0], ["Sc", "4b", 0.5, 0.5, 0.5], ["Hg", "4c", 0.25, 0.25, 0.25], ["Tl", "4d", 0.75, 0.75, 0.75]], "relaxed_in": "r²SCAN", "starting_structure": "a calculated one from the Alexandria database"}, "values": {"formation_energy_with_its_atom_put_in_its_element_eV": 1.65, "the_same_with_no_atom_moved_eV": 1.82, "element_as": "hcp Tl (space group P6_3/mmc)", "change_of_net_moment_without_4f_moments_muB": 0.1}, "ground_state": {"method": "r²SCAN", "program": "our DFT code", "energy_above_hull_meV_per_atom": 38, "magnetic_order_without_4f_moments": "ferromagnetic"}, "notes_on_the_results": {"notes": ["Relaxing moves the nearest atoms: 4 Sm by 0.13 Å inwards on average; 4 Sc by 0.01 Å outwards on average; 6 Hg by 0.08 Å inwards.", "A learned potential (PET-OMat) gave DFT its first guess, and found no other low minimum by pushing the atoms around this vacancy."]}, "run_times": {"this_property": ["The learned potential PET-OMat, relaxations of a supercell with a vacancy (47 atoms, 1 defect position): 28 s on 16 vCPUs (AMD EPYC).", "Our DFT code, r²SCAN relaxation in a fixed cell, 2 runs (18 k-points, spin-polarised, 4 steps): 65 s (47 atoms) and 2.6 min (48 atoms) on 16 vCPUs.", "Our DFT code, r²SCAN single point, 2 runs (4 atoms, spin-polarised): 20 s (6×6×6 k-mesh) and 56 s (12×12×12 k-mesh) on 4 vCPUs (Intel Xeon).", "Our DFT code, r²SCAN single point, 2 runs (47 atoms, spin-polarised): 41 s (18 k-points) and 9.5 min (144 k-points) on 16 vCPUs.", "Together these used 3.9 vCPU-hours.", "Its runs, timed or not, include those on the perfect crystal, but not any shared ones behind its element's energy."]}}